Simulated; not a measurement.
{"fragment": "SiBrI3", "formula": "SiBrI3", "face": "C49-TiSi₂(021)", "about": "Part of a network of reactions for the thermal atomic layer deposition of TiSi2 on itself. The slab was cut from the crystal at rev-vdW-DF2's lattice (a = 3.537, b = 13.585, c = 3.572 Å), and is 8.6 Å thick, with its lowest 56% of atoms held and Si outermost. In rev-vdW-DF2 it had the lowest surface energy, by only 0.1%, of 34 endings of 9 low-index faces that aren't polar, each in its smallest cell, at chemical potentials midway between those of the film's equilibria with its two neighbouring solids. In rev-vdW-DF2's tests of this slab with Cl, CO and an adatom, a finer k-mesh than the energies' moved an energy of adsorption by up to 0.010 eV (0.7%), a wider cell (where the site was the same) by 0.01 eV (0.8%), and more held layers by 0.04 eV (3.3%), where the percentages are of those energies' mean size. By rev-vdW-DF2's static energies this ending would take up more Si even at the film's Si-poor limit, so a lone fragment here binds to a face that would probably be partly covered. The solid TiSi2 of a cycle's reactions is the usual form, against which this one's static energy is -0.015 eV an atom in rev-vdW-DF2. The film is taken to be this form of the crystal, though it may grow in another, or be amorphous.", "method": "Plane-wave PAW DFT. rev-vdW-DF2 made the structures and vibrations, from starts that learned potentials proposed, and r²SCAN+rVV10, optB88-vdW and RPBE are single points on those structures. optB88-vdW is close kin to rev-vdW-DF2, so their agreement shows little, and RPBE has no dispersion, so it binds large fragments too weakly. A star marks what is adsorbed. Each fragment is alone in its cell on a clean face, where a film that grows is crowded and rough. Energies are electronic, with no zero-point energy unless they say so. The slab is Ti30Si60, with its lowest 50 atoms held, in a cell of 1.36 nm² by 27.5 Å, with a dipole correction. Its k-mesh is 2×2 shifted for structures and 3×3 for energies, which are extrapolated from a Gaussian smearing of 0.2 eV. Each energy had a search for lower electronic states. rev-vdW-DF2's also tested for a magnet, and the other methods have spin only where it found one. Free molecules and solids were relaxed in rev-vdW-DF2 too, in cells and meshes of their own, and each method has one cutoff for them and the slab. Atoms count as bonded within 1.22 times the sum of their covalent radii plus 0.1 Å, and hollows of different stacking aren't told apart. Wavenumbers are with the slab held still, so by the reduced mass the stretch of a bond to one of its atoms is too low, by up to about half where that atom is much the lighter.", "search": "The learned potential PET-MAD relaxed 112 starts, which were made by bringing the free molecule down onto the face, so a form that lies behind a barrier isn't among them. It then tried 96 changes to the lowest. Another learned potential relaxed 144 more starts. DFT relaxed 5 of the proposed structures.", "known_errors": ["Against 9 binding energies of H, O and small molecules on Ru, Rh and Ir, derived from measurements, the mean absolute error was 0.33 eV (29% of the mean size) in rev-vdW-DF2, 0.49 (43%) in r²SCAN+rVV10, 0.33 (29%) in optB88-vdW and 0.29 (25%) in RPBE. In rev-vdW-DF2, all of them were too strong. RPBE's error is mostly that of NH₃ and two alkanes, which it binds too weakly or not at all. In rev-vdW-DF2, 7 differences between them of over 0.2 eV (0.61 on average) were 25% off, and 100% had the right sign. So rev-vdW-DF2 missed our pass mark (0.2 eV and 25%, with differences under 50% off and 85% right in sign). Trends between faces are barely tested. No measured case had a halogen, a precursor or a large ligand, or was on Mo or a compound.", "A random 75 early fragments were searched again, about three times as hard and from another seed. In rev-vdW-DF2 that found a state over 0.1 eV lower (3% of a mean formation energy) in 6 of them, by at most 0.8 eV. The larger ones among them had had about 50 to 65 starts on PET-MAD, where later ones have 112."], "adsorption_energy_eV": {"reaction": "SiBrI3(g) → SiBrI3*", "rev-vdW-DF2": -0.62, "r²SCAN+rVV10": -0.59, "optB88-vdW": -0.74, "RPBE": 0.29, "range": "1.03 eV, 184% of their mean size (0.15 eV without RPBE)", "signs": "differ, but only by RPBE's"}, "formation_energy_eV": {"reaction": "HBr(g) + SiH4(g) + 3 HI(g) → SiBrI3* + 4 H2(g)", "rev-vdW-DF2": -3.36, "r²SCAN+rVV10": -3.43, "optB88-vdW": -3.56, "RPBE": -2.11, "range": "1.45 eV, 47% of their mean size (0.20 eV without RPBE)", "signs": "agree"}, "desorption": {"about": "Whole, by detailed balance with an ideal gas, assuming that every collision sticks with no barrier, on 15 sites a nm². It may react sooner. The adsorbate's atoms vibrate harmonically on a rigid slab, with imaginary modes and those under 50 cm⁻¹ raised to that, which understates the entropy of what is loosely bound.", "°C": [200, 300, 400], "rev-vdW-DF2_zero_point_change_on_adsorbing_eV": 0.01, "free_energy_of_adsorption_at_10_Pa_eV": {"rev-vdW-DF2": [0.75, 1.03, 1.29], "r²SCAN+rVV10": [0.78, 1.05, 1.32], "optB88-vdW": [0.63, 0.9, 1.17]}, "log10_rate_constant_per_s": {"rev-vdW-DF2": [11.6, 12.5, 13.2], "r²SCAN+rVV10": [11.9, 12.8, 13.4], "optB88-vdW": [10.3, 11.4, 12.2], "range": [1.6, 1.4, 1.2]}, "unbound_at_this_structure_or_too_weakly_bound_for_a_rate_in": ["RPBE"]}, "in_rev-vdW-DF2": {"bonded": "no bond to the slab", "bonds_to_the_slab_Å": "none, and the nearest contact is 3.57 Å", "own_bonds_Å": {"Br1–Si2": 2.23, "Si2–I3": 2.47, "Si2–I4": 2.47, "Si2–I5": 2.47}, "bader_charge_e": -0.03, "bader_charges_e": {"Br1": -0.61, "Si2": 1.76, "I3": -0.38, "I4": -0.38, "I5": -0.4}, "work_function_eV": {"clean": 4.95, "with_it": 4.85}, "largest_move_of_a_slab_atom_Å": 0.04, "wavenumbers_cm-1": "4 8 12 16 23 23 59 61 90 92 94 161 369 370 436", "poses_and_their_eV_above_it_on_the_structures_mesh": [["no bond to the slab", 0.0], ["no bond to the slab", 0.04]], "structure_Å": "Br1 0.00 0.00 6.19; Si2 -0.23 -0.27 3.99; I3 -1.11 1.78 2.95; I4 1.93 -0.85 2.96; I5 -1.82 -2.11 3.57"}, "doubts": ["Some of these results are doubtful; see the notes after them."], "notes_on_the_results": {"doubts": ["In DFT 2 of its 5 starts didn't stay whole, and the lowest of those became SiBrI2* + I*, so this minimum may be a high and short-lived one, whose energy is no guide to how strongly the face binds it."]}, "run_times": ["a search for a fragment's poses with the learned potential PET-MAD (95 atoms): 533 s on 16 vCPUs (Intel Xeon).", "relaxations with a learned potential, and not DFT (95 atoms): 18 s on one shared H100.", "rev-vdW-DF2 relaxation of a slab, 6 runs (90 to 95 atoms): 52 to 317 s each on 16 vCPUs (AMD EPYC, Intel Xeon).", "rev-vdW-DF2 single point on a slab, with a search for lower electronic states, 3 runs (90 to 95 atoms): 22 to 345 s each on 16 vCPUs (AMD EPYC).", "r²SCAN+rVV10 single point on a slab, with a search for lower electronic states, 2 runs (90 to 95 atoms): 124 to 176 s each on 16 vCPUs (AMD EPYC).", "optB88-vdW single point on a slab, with a search for lower electronic states, 2 runs (90 to 95 atoms): 68 to 161 s each on 16 vCPUs (Intel Xeon).", "RPBE single point on a slab, with a search for lower electronic states, 2 runs (90 to 95 atoms): 38 to 54 s each on 16 vCPUs (AMD EPYC, Intel Xeon).", "rev-vdW-DF2 force constants of an adsorbate by finite differences in the DFT code (95 atoms): 456 s on 16 vCPUs (AMD EPYC)."]}